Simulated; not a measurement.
{"formula": "Ta2Pd9Ga", "space_group": "P4/mmm", "property": "plasma frequency and Fermi velocity", "method": {"name": "r²SCAN", "program": "The DFT code and BoltzTraP2 26.3.1", "known_error": "In our tests on 28 metals, its plasma frequencies missed the measured ones by 13% in the median and were mostly too high, most of all in the magnets Fe and FeSn, at 1.7 and 2.6 times the measured."}, "notes": ["BoltzTraP2 interpolated the bands from 760 irreducible k-points. The sums over the Fermi surface are at 300 K, without spin–orbit coupling. The plasma frequency is Drude's, unscreened. All electrons are taken to have one mean free path λ, which isn't calculated. Correlations that make electrons heavier are left out."], "structure": {"cell": {"a": 3.918, "c": 11.768}, "sites": [["Ta", "2g", 0, 0, 0.3269], ["Pd", "1c", 0.5, 0.5, 0], ["Pd", "2e", 0, 0.5, 0.5], ["Pd", "2h", 0.5, 0.5, 0.3355], ["Pd", "4i", 0, 0.5, 0.1694], ["Ga", "1a", 0, 0, 0]], "relaxed_in": "r²SCAN", "starting_structure": "a calculated one from the Alexandria database"}, "values": {"plasma_frequency_eV": 2.52, "rms_fermi_velocity_1e5_m_per_s": 2.46, "resistivity_times_mean_free_path_1e-16_ohm_m2": 22.2, "lowest_plasma_frequency_eV": 1.96, "highest_plasma_frequency_eV": 2.76, "resistivity_times_mean_free_path_along_best_axis_1e-16_ohm_m2": 18.1, "resistivity_times_mean_free_path_along_worst_axis_1e-16_ohm_m2": 41.3}, "ground_state": {"method": "r²SCAN", "program": "dft", "energy_above_hull_meV_per_atom": 46, "magnetic_order": "none"}, "notes_on_the_results": {"notes": ["The plasma frequency is 2.76 eV in the ab plane and 1.96 along c, with a root mean square of 2.52. On their own k-mesh, these sums have 0.60 states per eV and atom at the Fermi level.", "The resistivity times λ is 18.1 × 10⁻¹⁶ Ω m² in the ab plane and 41.3 along c, with a harmonic mean of 22.2."]}, "run_times": {"this_property": ["r²SCAN single point with band energies (12 atoms, 256 k-points, bands at 56 k-points): 43 s on 4 vCPUs (Intel Xeon).", "r²SCAN single point with band energies, 6 runs (12 atoms, 256 k-points): from 12 s (bands at 300 k-points) to 28 s (bands at 320 k-points) on 16 vCPUs, summing to 2.0 min.", "BoltzTraP2, band interpolation and Boltzmann transport, 4 runs (12 atoms, 8 bands): from 6 s (56 irreducible k-points) to 13 s (760 irreducible k-points) on 4 vCPUs (AMD EPYC), summing to 36 s.", "Together these used 37 vCPU-minutes."]}}